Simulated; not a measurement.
{"material": "amorphous Tm₀.₉Ta₀.₁O₁.₆ on GaN", "family": "amorphous insulators on GaN and silicon carbide", "design": {"channel": "GaN", "host": "Tm", "guest": "Ta", "share": 0.1, "nitrogen": 0}, "what": "one periodic stack of amorphous Tm₀.₉Ta₀.₁O₁.₆ and GaN(0001), with two interfaces", "formula": "Ga120Ta4Tm36H18N120O73", "method": "Quenched from the melt with the learned potential PET-MAD, and partly relaxed in r²SCAN (our DFT code) with the channel's inner planes held. The barriers use this stack's line-up, HSE06 edges for the channel, and dielectric-dependent PBE0 edges for the vibrating glass. The channel is two mirrored halves, whose backs are capped with hydrogen and face each other across a gap.", "check_against_measurements": {"summary": "Barriers for holes were compared with 18 photoemission values from three groups, mostly of simple oxides on GaN. A change of insulator within one group's values was 0.63 eV off, against 1.03 eV for predicting no change, but among the metal oxides alone it was hardly better than predicting no change. Barriers for electrons failed the same check (1.6 eV off, no better than no change), and oxynitrides, the interface's own dipole and the other properties are unchecked.", "properties": {"barrier for holes": {"bar": "missed, with an error in a change of 0.63 eV, where 0.5 was allowed and predicting no change gives 1.03", "least_change_taken_as_resolved": "0.65 eV"}}, "failed": {"barrier for electrons": "an error in a change of 1.63 eV, against a bar of 0.50 and 1.60 for predicting no change"}}, "known_limit": "Against 12 measured cases on GaN and SiC, ten of this method's conduction edges were within about 0.8 eV, as often high as low. MgO's was about 3 eV too low, and that of an oxide of Al and Ti 1.5 eV too high. So a change in the barrier for electrons between insulators was no better than predicting none. Where our DFT code holds a lanthanide's 4f shell in the core, it uses pslibrary's PAW files with an added f projector. That projector was set by agreement with VASP, so a repeat in VASP isn't wholly independent.", "caveats": ["The learned potential treated Tm as Lu. DFT has Tm with its 4f shell in the core, so the edges leave out any 4f levels.", "By our own rule, a cell is partly crystallised if its cations' strongest Bragg peak is over half a perfect crystal's. Glassy ones have 0.15 to 0.4 of it, and some lie between.", "The hybrid's gaps of these glasses can miss those of real films by about 2 eV either way. Silica's is 9.9 eV against a measured 8.9 (Afanas'ev and Stesmans, 2000), and MgO's barriers on GaN are 2.3 eV for holes and 0.1 for electrons, against a measured 1.2 and 2.8 (Supardan and colleagues, 2019)."], "quench_ps": 13.8, "partly_crystallised": false, "strongest_bragg_peak_of_the_cations": 0.449, "barriers_ev": {"electrons": 1.283, "holes": 1.362}, "r2scan_gap_at_one_k_point_ev": 2.271, "largest_force_left_ev_angstrom": 0.03, "structure_from_learned_potential": {"lattice_angstrom": [[9.567, 5.524, 0.0], [-9.567, 5.524, 0.0], [0.0, 0.0, 44.92]], "sites_fractional": [["Ga", 0.9936, 0.5031, 0.6243], ["Ga", 0.159, 0.8345, 0.6259], ["Ga", 0.9895, 0.9983, 0.6248], ["Ga", 0.165, 0.3325, 0.6241], ["Ga", 0.3277, 0.6643, 0.6259], ["Ga", 0.323, 0.1649, 0.624], ["Ga", 0.4985, 0.5022, 0.6222], ["Ga", 0.6574, 0.8344, 0.6242], ["Ga", 0.4905, 0.9984, 0.6245], ["Ga", 0.6589, 0.3311, 0.6249], ["Ga", 0.8269, 0.6665, 0.6242], ["Ga", 0.8241, 0.1632, 0.6231], ["N", 0.1625, 0.6685, 0.6113], ["N", 0.3251, 0.9982, 0.6103], ["N", 0.1568, 0.1641, 0.6099], ["N", 0.3289, 0.5003, 0.61], ["N", 0.4902, 0.8319, 0.6103], ["N", 0.4924, 0.331, 0.6099], ["N", 0.6645, 0.6711, 0.6095], ["N", 0.8258, 0.999, 0.6095], ["N", 0.658, 0.1647, 0.6102], ["N", 0.8256, 0.4987, 0.6104], ["N", 0.9942, 0.8327, 0.6106], ["N", 0.9957, 0.3341, 0.6115], ["Ga", 0.1668, 0.6675, 0.5674], ["Ga", 0.3322, 0.9994, 0.5669], ["Ga", 0.1654, 0.1662, 0.5666], ["Ga", 0.3327, 0.5004, 0.5666], ["Ga", 0.4987, 0.833, 0.5669], ["Ga", 0.4991, 0.3327, 0.5666], ["Ga", 0.6671, 0.6678, 0.5664], ["Ga", 0.8327, 0.9996, 0.5665], ["Ga", 0.6652, 0.1664, 0.5667], ["Ga", 0.8322, 0.4997, 0.5668], ["Ga", 0.9998, 0.8334, 0.567], ["Ga", 0.9997, 0.3336, 0.5671], ["N", 0.0, 0.5, 0.5525], ["N", 0.1667, 0.8333, 0.5525], ["N", 0.0, 0.0, 0.5525], ["N", 0.1667, 0.3333, 0.5525], ["N", 0.3333, 0.6667, 0.5525], ["N", 0.3333, 0.1667, 0.5525], ["N", 0.5, 0.5, 0.5525], ["N", 0.6667, 0.8333, 0.5525], ["N", 0.5, 0.0, 0.5525], ["N", 0.6667, 0.3333, 0.5525], ["N", 0.8333, 0.6667, 0.5525], ["N", 0.8333, 0.1667, 0.5525], ["Ga", 0.0, 0.5, 0.509], ["Ga", 0.1667, 0.8333, 0.509], ["Ga", 0.0, 0.0, 0.509], ["Ga", 0.1667, 0.3333, 0.509], ["Ga", 0.3333, 0.6667, 0.509], ["Ga", 0.3333, 0.1667, 0.509], ["Ga", 0.5, 0.5, 0.509], ["Ga", 0.6667, 0.8333, 0.509], ["Ga", 0.5, 0.0, 0.509], ["Ga", 0.6667, 0.3333, 0.509], ["Ga", 0.8333, 0.6667, 0.509], ["Ga", 0.8333, 0.1667, 0.509], ["N", 0.1667, 0.6667, 0.4947], ["N", 0.3333, 1.0, 0.4947], ["N", 0.1667, 0.1667, 0.4947], ["N", 0.3333, 0.5, 0.4947], ["N", 0.5, 0.8333, 0.4947], ["N", 0.5, 0.3333, 0.4947], ["N", 0.6667, 0.6667, 0.4947], ["N", 0.8333, 1.0, 0.4947], ["N", 0.6667, 0.1667, 0.4947], ["N", 0.8333, 0.5, 0.4947], ["N", 0.0, 0.8333, 0.4947], ["N", 1.0, 0.3333, 0.4947], ["Ga", 0.1667, 0.6667, 0.4512], ["Ga", 0.3333, 1.0, 0.4512], ["Ga", 0.1667, 0.1667, 0.4512], ["Ga", 0.3333, 0.5, 0.4512], ["Ga", 0.5, 0.8333, 0.4512], ["Ga", 0.5, 0.3333, 0.4512], ["Ga", 0.6667, 0.6667, 0.4512], ["Ga", 0.8333, 1.0, 0.4512], ["Ga", 0.6667, 0.1667, 0.4512], ["Ga", 0.8333, 0.5, 0.4512], ["Ga", 0.0, 0.8333, 0.4512], ["Ga", 1.0, 0.3333, 0.4512], ["N", 0.0, 0.5, 0.4369], ["N", 0.1667, 0.8333, 0.4369], ["N", 0.0, 0.0, 0.4369], ["N", 0.1667, 0.3333, 0.4369], ["N", 0.3333, 0.6667, 0.4369], ["N", 0.3333, 0.1667, 0.4369], ["N", 0.5, 0.5, 0.4369], ["N", 0.6667, 0.8333, 0.4369], ["N", 0.5, 0.0, 0.4369], ["N", 0.6667, 0.3333, 0.4369], ["N", 0.8333, 0.6667, 0.4369], ["N", 0.8333, 0.1667, 0.4369], ["Ga", 0.0, 0.5, 0.3933], ["Ga", 0.1667, 0.8333, 0.3933], ["Ga", 0.0, 0.0, 0.3933], ["Ga", 0.1667, 0.3333, 0.3933], ["Ga", 0.3333, 0.6667, 0.3933], ["Ga", 0.3333, 0.1667, 0.3933], ["Ga", 0.5, 0.5, 0.3933], ["Ga", 0.6667, 0.8333, 0.3933], ["Ga", 0.5, 0.0, 0.3933], ["Ga", 0.6667, 0.3333, 0.3933], ["Ga", 0.8333, 0.6667, 0.3933], ["Ga", 0.8333, 0.1667, 0.3933], ["N", 0.1667, 0.6667, 0.3791], ["N", 0.3333, 1.0, 0.3791], ["N", 0.1667, 0.1667, 0.3791], ["N", 0.3333, 0.5, 0.3791], ["N", 0.5, 0.8333, 0.3791], ["N", 0.5, 0.3333, 0.3791], ["N", 0.6667, 0.6667, 0.3791], ["N", 0.8333, 1.0, 0.3791], ["N", 0.6667, 0.1667, 0.3791], ["N", 0.8333, 0.5, 0.3791], ["N", 0.0, 0.8333, 0.3791], ["N", 1.0, 0.3333, 0.3791], ["H", 0.3333, 1.0, 0.3564], ["H", 0.1667, 0.1667, 0.3564], ["H", 0.3333, 0.5, 0.3564], ["H", 0.5, 0.8333, 0.3564], ["H", 0.6667, 0.6667, 0.3564], ["H", 0.6667, 0.1667, 0.3564], ["H", 0.8333, 0.5, 0.3564], ["H", 0.0, 0.8333, 0.3564], ["H", 1.0, 0.3333, 0.3564], ["Ga", 0.0174, 0.5067, 0.0013], ["Ga", 0.1659, 0.8296, 0.0018], ["Ga", 0.0002, 0.9946, 0.0007], ["Ga", 0.1739, 0.3365, 0.9993], ["Ga", 0.3514, 0.6735, 0.0005], ["Ga", 0.3355, 0.164, 0.9998], ["Ga", 0.5045, 0.5014, 0.9994], ["Ga", 0.6759, 0.8431, 0.0012], ["Ga", 0.5099, 0.0038, 0.9998], ["Ga", 0.6739, 0.3354, 0.9987], ["Ga", 0.835, 0.6649, 0.0034], ["Ga", 0.8451, 0.1782, 0.0011], ["N", 0.1815, 0.6728, 0.0149], ["N", 0.3374, 0.9984, 0.0133], ["N", 0.1688, 0.1653, 0.0131], ["N", 0.3394, 0.5002, 0.0146], ["N", 0.5099, 0.8411, 0.0155], ["N", 0.5044, 0.3329, 0.0131], ["N", 0.6689, 0.6699, 0.0145], ["N", 0.8428, 0.0088, 0.0148], ["N", 0.673, 0.171, 0.0144], ["N", 0.8421, 0.4997, 0.014], ["N", 0.0022, 0.8321, 0.0161], ["N", 0.0119, 0.3389, 0.0155], ["Ga", 0.1689, 0.6674, 0.0582], ["Ga", 0.3343, 0.9999, 0.0575], ["Ga", 0.1669, 0.1669, 0.0573], ["Ga", 0.3338, 0.4997, 0.0577], ["Ga", 0.5009, 0.8344, 0.0583], ["Ga", 0.5008, 0.3334, 0.0572], ["Ga", 0.666, 0.6669, 0.058], ["Ga", 0.8346, 0.0014, 0.0581], ["Ga", 0.6673, 0.1672, 0.0577], ["Ga", 0.8342, 0.4988, 0.0578], ["Ga", 0.0005, 0.8337, 0.0589], ["Ga", 0.0017, 0.3339, 0.0583], ["N", 0.0, 0.5, 0.0721], ["N", 0.1667, 0.8333, 0.0721], ["N", 0.0, 0.0, 0.0721], ["N", 0.1667, 0.3333, 0.0721], ["N", 0.3333, 0.6667, 0.0721], ["N", 0.3333, 0.1667, 0.0721], ["N", 0.5, 0.5, 0.0721], ["N", 0.6667, 0.8333, 0.0721], ["N", 0.5, 0.0, 0.0721], ["N", 0.6667, 0.3333, 0.0721], ["N", 0.8333, 0.6667, 0.0721], ["N", 0.8333, 0.1667, 0.0721], ["Ga", 0.0, 0.5, 0.1156], ["Ga", 0.1667, 0.8333, 0.1156], ["Ga", 0.0, 0.0, 0.1156], ["Ga", 0.1667, 0.3333, 0.1156], ["Ga", 0.3333, 0.6667, 0.1156], ["Ga", 0.3333, 0.1667, 0.1156], ["Ga", 0.5, 0.5, 0.1156], ["Ga", 0.6667, 0.8333, 0.1156], ["Ga", 0.5, 0.0, 0.1156], ["Ga", 0.6667, 0.3333, 0.1156], ["Ga", 0.8333, 0.6667, 0.1156], ["Ga", 0.8333, 0.1667, 0.1156], ["N", 0.1667, 0.6667, 0.1299], ["N", 0.3333, 1.0, 0.1299], ["N", 0.1667, 0.1667, 0.1299], ["N", 0.3333, 0.5, 0.1299], ["N", 0.5, 0.8333, 0.1299], ["N", 0.5, 0.3333, 0.1299], ["N", 0.6667, 0.6667, 0.1299], ["N", 0.8333, 1.0, 0.1299], ["N", 0.6667, 0.1667, 0.1299], ["N", 0.8333, 0.5, 0.1299], ["N", 0.0, 0.8333, 0.1299], ["N", 1.0, 0.3333, 0.1299], ["Ga", 0.1667, 0.6667, 0.1735], ["Ga", 0.3333, 1.0, 0.1735], ["Ga", 0.1667, 0.1667, 0.1735], ["Ga", 0.3333, 0.5, 0.1735], ["Ga", 0.5, 0.8333, 0.1735], ["Ga", 0.5, 0.3333, 0.1735], ["Ga", 0.6667, 0.6667, 0.1735], ["Ga", 0.8333, 1.0, 0.1735], ["Ga", 0.6667, 0.1667, 0.1735], ["Ga", 0.8333, 0.5, 0.1735], ["Ga", 0.0, 0.8333, 0.1735], ["Ga", 1.0, 0.3333, 0.1735], ["N", 0.0, 0.5, 0.1877], ["N", 0.1667, 0.8333, 0.1877], ["N", 0.0, 0.0, 0.1877], ["N", 0.1667, 0.3333, 0.1877], ["N", 0.3333, 0.6667, 0.1877], ["N", 0.3333, 0.1667, 0.1877], ["N", 0.5, 0.5, 0.1877], ["N", 0.6667, 0.8333, 0.1877], ["N", 0.5, 0.0, 0.1877], ["N", 0.6667, 0.3333, 0.1877], ["N", 0.8333, 0.6667, 0.1877], ["N", 0.8333, 0.1667, 0.1877], ["Ga", 0.0, 0.5, 0.2313], ["Ga", 0.1667, 0.8333, 0.2313], ["Ga", 0.0, 0.0, 0.2313], ["Ga", 0.1667, 0.3333, 0.2313], ["Ga", 0.3333, 0.6667, 0.2313], ["Ga", 0.3333, 0.1667, 0.2313], ["Ga", 0.5, 0.5, 0.2313], ["Ga", 0.6667, 0.8333, 0.2313], ["Ga", 0.5, 0.0, 0.2313], ["Ga", 0.6667, 0.3333, 0.2313], ["Ga", 0.8333, 0.6667, 0.2313], ["Ga", 0.8333, 0.1667, 0.2313], ["N", 0.1667, 0.6667, 0.2455], ["N", 0.3333, 1.0, 0.2455], ["N", 0.1667, 0.1667, 0.2455], ["N", 0.3333, 0.5, 0.2455], ["N", 0.5, 0.8333, 0.2455], ["N", 0.5, 0.3333, 0.2455], ["N", 0.6667, 0.6667, 0.2455], ["N", 0.8333, 1.0, 0.2455], ["N", 0.6667, 0.1667, 0.2455], ["N", 0.8333, 0.5, 0.2455], ["N", 0.0, 0.8333, 0.2455], ["N", 1.0, 0.3333, 0.2455], ["H", 0.3333, 1.0, 0.2682], ["H", 0.1667, 0.1667, 0.2682], ["H", 0.3333, 0.5, 0.2682], ["H", 0.5, 0.8333, 0.2682], ["H", 0.6667, 0.6667, 0.2682], ["H", 0.6667, 0.1667, 0.2682], ["H", 0.8333, 0.5, 0.2682], ["H", 0.0, 0.8333, 0.2682], ["H", 1.0, 0.3333, 0.2682], ["Tm", 0.1329, 0.1512, 0.9345], ["Tm", 0.749, 0.12, 0.8118], ["O", 0.6377, 0.3256, 0.6656], ["O", 0.9648, 0.9794, 0.6655], ["Tm", 0.7122, 0.0505, 0.9356], ["O", 0.3104, 0.482, 0.7357], ["O", 0.0559, 0.9942, 0.7932], ["O", 0.8475, 0.7846, 0.8471], ["Tm", 0.88, 0.4015, 0.9358], ["Tm", 0.1299, 0.0132, 0.6941], ["Tm", 0.3937, 0.4144, 0.8716], ["O", 0.4046, 0.6766, 0.9613], ["Tm", 0.5868, 0.7963, 0.7512], ["Ta", 0.9782, 0.2767, 0.8758], ["Tm", 0.2302, 0.0718, 0.7634], ["O", 0.7824, 0.2379, 0.9011], ["O", 0.9759, 0.6775, 0.7865], ["O", 0.5886, 0.1372, 0.8344], ["Tm", 0.7905, 0.8208, 0.6903], ["O", 0.4398, 0.1009, 0.8994], ["O", 0.1721, 0.3396, 0.6661], ["O", 0.5217, 0.0115, 0.9581], ["O", 0.0635, 0.4505, 0.9002], ["O", 0.9604, 0.1296, 0.9048], ["Tm", 0.9909, 0.3311, 0.682], ["O", 0.4249, 0.5977, 0.9002], ["O", 0.5669, 0.8206, 0.8387], ["O", 0.1364, 0.8159, 0.9603], ["O", 0.1456, 0.8309, 0.668], ["O", 0.8397, 0.671, 0.9624], ["O", 0.5932, 0.4372, 0.8943], ["O", 0.7536, 0.3033, 0.7889], ["Tm", 0.1751, 0.6964, 0.768], ["O", 0.3235, 0.6539, 0.6676], ["O", 0.2957, 0.7695, 0.9113], ["O", 0.1478, 0.6766, 0.7225], ["O", 0.9854, 0.5035, 0.6658], ["O", 0.7128, 0.4333, 0.8425], ["O", 0.6978, 0.8769, 0.961], ["Tm", 0.1204, 0.3539, 0.7595], ["O", 0.7627, 0.9526, 0.7223], ["Tm", 0.914, 0.4839, 0.8133], ["Tm", 0.2368, 0.5374, 0.9357], ["Tm", 0.4583, 0.7952, 0.8821], ["O", 0.8089, 0.5116, 0.7238], ["O", 0.9572, 0.6362, 0.9101], ["O", 0.4552, 0.3439, 0.7123], ["Tm", 0.7978, 0.6075, 0.8726], ["O", 0.6321, 0.6459, 0.7237], ["O", 0.1894, 0.3412, 0.9576], ["Tm", 0.6296, 0.2518, 0.8725], ["Tm", 0.9134, 0.0077, 0.7574], ["O", 0.1079, 0.1216, 0.7327], ["O", 0.4748, 0.9969, 0.6664], ["Tm", 0.4421, 0.4054, 0.7554], ["O", 0.9576, 0.3149, 0.7276], ["O", 0.9837, 0.6407, 0.8475], ["O", 0.7612, 0.8136, 0.7754], ["Tm", 0.3286, 0.9552, 0.9367], ["Tm", 0.8012, 0.6606, 0.7582], ["Ta", 0.268, 0.0686, 0.8741], ["Tm", 0.7855, 0.3273, 0.7426], ["O", 0.6192, 0.1614, 0.7216], ["O", 0.9003, 0.3375, 0.8464], ["O", 0.2517, 0.2834, 0.7843], ["O", 0.0846, 0.4908, 0.7871], ["O", 0.5149, 0.5245, 0.6625], ["O", 0.8165, 0.1658, 0.6643], ["Tm", 0.1287, 0.6673, 0.8795], ["O", 0.8593, 0.2189, 0.9609], ["O", 0.2718, 0.9086, 0.7809], ["O", 0.0994, 0.0387, 0.8549], ["O", 0.8192, 0.6617, 0.6661], ["O", 0.4489, 0.2026, 0.7694], ["O", 0.649, 0.8528, 0.6647], ["Tm", 0.3493, 0.4931, 0.6891], ["O", 0.8194, 0.7747, 0.9099], ["O", 0.9954, 0.9635, 0.9591], ["O", 0.2947, 0.1441, 0.6643], ["O", 0.6311, 0.4855, 0.7799], ["Tm", 0.4626, 0.1704, 0.691], ["O", 0.3255, 0.1469, 0.9582], ["Tm", 0.847, 0.9352, 0.8757], ["O", 0.2873, 0.6598, 0.8488], ["Tm", 0.5657, 0.3028, 0.8087], ["O", 0.5213, 0.5004, 0.9581], ["O", 0.6552, 0.8929, 0.901], ["O", 0.6815, 0.345, 0.9569], ["Tm", 0.6003, 0.6962, 0.9347], ["O", 0.9524, 0.8218, 0.7209], ["Tm", 0.646, 0.4916, 0.6911], ["Tm", 0.3109, 0.812, 0.6922], ["O", 0.4726, 0.8678, 0.7239], ["O", 0.4434, 0.5197, 0.8286], ["Tm", 0.4724, 0.0178, 0.7563], ["O", 0.631, 0.9902, 0.7763], ["O", 0.3038, 0.0084, 0.7206], ["O", 0.0615, 0.5197, 0.9612], ["O", 0.2968, 0.2415, 0.9023], ["Ta", 0.9731, 0.7941, 0.9361], ["Tm", 0.0395, 0.8381, 0.8243], ["Tm", 0.9826, 0.6579, 0.6948], ["O", 0.8866, 0.1041, 0.847], ["Ta", 0.4186, 0.6694, 0.821], ["O", 0.142, 0.9587, 0.9111], ["Tm", 0.0944, 0.1769, 0.8195], ["Tm", 0.6543, 0.0162, 0.6919], ["O", 0.3931, 0.224, 0.8486], ["Tm", 0.4992, 0.3249, 0.9351], ["O", 0.1554, 0.3259, 0.8592], ["O", 0.3925, 0.7003, 0.7813], ["O", 0.9499, 0.1765, 0.7866], ["O", 0.2299, 0.8937, 0.8587]]}, "structure_after_r2scan": {"lattice_angstrom": [[9.567, 5.524, 0.0], [-9.567, 5.524, 0.0], [0.0, 0.0, 44.92]], "sites_fractional": [["Ga", 0.9938, 0.5011, 0.6242], ["Ga", 0.1594, 0.8332, 0.6258], ["Ga", 0.9895, 0.9965, 0.6246], ["Ga", 0.1662, 0.3315, 0.6239], ["Ga", 0.3281, 0.6628, 0.6257], ["Ga", 0.3226, 0.1628, 0.624], ["Ga", 0.4995, 0.5018, 0.622], ["Ga", 0.6579, 0.8336, 0.6238], ["Ga", 0.4908, 0.9968, 0.6244], ["Ga", 0.6583, 0.3288, 0.6245], ["Ga", 0.8275, 0.6648, 0.6238], ["Ga", 0.8247, 0.1622, 0.6229], ["N", 0.1627, 0.6671, 0.6112], ["N", 0.3256, 0.9969, 0.6102], ["N", 0.1569, 0.1627, 0.6099], ["N", 0.3297, 0.4993, 0.6098], ["N", 0.4903, 0.8305, 0.6101], ["N", 0.4919, 0.3297, 0.6098], ["N", 0.6655, 0.6706, 0.6093], ["N", 0.8264, 0.9983, 0.6092], ["N", 0.6584, 0.1631, 0.61], ["N", 0.8257, 0.4968, 0.6102], ["N", 0.9948, 0.8315, 0.6104], ["N", 0.9966, 0.3329, 0.6112], ["Ga", 0.1668, 0.6674, 0.5675], ["Ga", 0.3322, 0.9993, 0.567], ["Ga", 0.1653, 0.166, 0.5667], ["Ga", 0.3328, 0.5004, 0.5666], ["Ga", 0.4986, 0.8329, 0.5669], ["Ga", 0.4989, 0.3324, 0.5667], ["Ga", 0.6673, 0.6679, 0.5664], ["Ga", 0.8328, 0.9996, 0.5665], ["Ga", 0.6652, 0.1661, 0.5667], ["Ga", 0.8322, 0.4996, 0.5668], ["Ga", 0.9999, 0.8333, 0.5671], ["Ga", 0.9999, 0.3334, 0.5672], ["N", 0.0, 0.5, 0.5525], ["N", 0.1667, 0.8333, 0.5525], ["N", 0.0, 0.0, 0.5525], ["N", 0.1667, 0.3333, 0.5525], ["N", 0.3333, 0.6667, 0.5525], ["N", 0.3333, 0.1667, 0.5525], ["N", 0.5, 0.5, 0.5525], ["N", 0.6667, 0.8333, 0.5525], ["N", 0.5, 0.0, 0.5525], ["N", 0.6667, 0.3333, 0.5525], ["N", 0.8333, 0.6667, 0.5525], ["N", 0.8333, 0.1667, 0.5525], ["Ga", 0.0, 0.5, 0.509], ["Ga", 0.1667, 0.8333, 0.509], ["Ga", 0.0, 0.0, 0.509], ["Ga", 0.1667, 0.3333, 0.509], ["Ga", 0.3333, 0.6667, 0.509], ["Ga", 0.3333, 0.1667, 0.509], ["Ga", 0.5, 0.5, 0.509], ["Ga", 0.6667, 0.8333, 0.509], ["Ga", 0.5, 0.0, 0.509], ["Ga", 0.6667, 0.3333, 0.509], ["Ga", 0.8333, 0.6667, 0.509], ["Ga", 0.8333, 0.1667, 0.509], ["N", 0.1667, 0.6667, 0.4947], ["N", 0.3333, 1.0, 0.4947], ["N", 0.1667, 0.1667, 0.4947], ["N", 0.3333, 0.5, 0.4947], ["N", 0.5, 0.8333, 0.4947], ["N", 0.5, 0.3333, 0.4947], ["N", 0.6667, 0.6667, 0.4947], ["N", 0.8333, 1.0, 0.4947], ["N", 0.6667, 0.1667, 0.4947], ["N", 0.8333, 0.5, 0.4947], ["N", 0.0, 0.8333, 0.4947], ["N", 1.0, 0.3333, 0.4947], ["Ga", 0.1667, 0.6667, 0.4512], ["Ga", 0.3333, 1.0, 0.4512], ["Ga", 0.1667, 0.1667, 0.4512], ["Ga", 0.3333, 0.5, 0.4512], ["Ga", 0.5, 0.8333, 0.4512], ["Ga", 0.5, 0.3333, 0.4512], ["Ga", 0.6667, 0.6667, 0.4512], ["Ga", 0.8333, 1.0, 0.4512], ["Ga", 0.6667, 0.1667, 0.4512], ["Ga", 0.8333, 0.5, 0.4512], ["Ga", 0.0, 0.8333, 0.4512], ["Ga", 1.0, 0.3333, 0.4512], ["N", 0.0, 0.5, 0.4369], ["N", 0.1667, 0.8333, 0.4369], ["N", 0.0, 0.0, 0.4369], ["N", 0.1667, 0.3333, 0.4369], ["N", 0.3333, 0.6667, 0.4369], ["N", 0.3333, 0.1667, 0.4369], ["N", 0.5, 0.5, 0.4369], ["N", 0.6667, 0.8333, 0.4369], ["N", 0.5, 0.0, 0.4369], ["N", 0.6667, 0.3333, 0.4369], ["N", 0.8333, 0.6667, 0.4369], ["N", 0.8333, 0.1667, 0.4369], ["Ga", 0.0, 0.5, 0.3933], ["Ga", 0.1667, 0.8333, 0.3933], ["Ga", 0.0, 0.0, 0.3933], ["Ga", 0.1667, 0.3333, 0.3933], ["Ga", 0.3333, 0.6667, 0.3933], ["Ga", 0.3333, 0.1667, 0.3933], ["Ga", 0.5, 0.5, 0.3933], ["Ga", 0.6667, 0.8333, 0.3933], ["Ga", 0.5, 0.0, 0.3933], ["Ga", 0.6667, 0.3333, 0.3933], ["Ga", 0.8333, 0.6667, 0.3933], ["Ga", 0.8333, 0.1667, 0.3933], ["N", 0.1667, 0.6667, 0.3791], ["N", 0.3333, 1.0, 0.3791], ["N", 0.1667, 0.1667, 0.3791], ["N", 0.3333, 0.5, 0.3791], ["N", 0.5, 0.8333, 0.3791], ["N", 0.5, 0.3333, 0.3791], ["N", 0.6667, 0.6667, 0.3791], ["N", 0.8333, 1.0, 0.3791], ["N", 0.6667, 0.1667, 0.3791], ["N", 0.8333, 0.5, 0.3791], ["N", 0.0, 0.8333, 0.3791], ["N", 1.0, 0.3333, 0.3791], ["H", 0.3333, 1.0, 0.3564], ["H", 0.1667, 0.1667, 0.3564], ["H", 0.3333, 0.5, 0.3564], ["H", 0.5, 0.8333, 0.3564], ["H", 0.6667, 0.6667, 0.3564], ["H", 0.6667, 0.1667, 0.3564], ["H", 0.8333, 0.5, 0.3564], ["H", 0.0, 0.8333, 0.3564], ["H", 1.0, 0.3333, 0.3564], ["Ga", 0.0181, 0.5064, 0.0011], ["Ga", 0.1652, 0.8287, 0.0019], ["Ga", 0.9991, 0.9933, 0.0007], ["Ga", 0.1735, 0.3361, 0.9992], ["Ga", 0.3514, 0.6733, 0.0005], ["Ga", 0.3345, 0.1629, 0.9997], ["Ga", 0.5035, 0.5005, 0.9993], ["Ga", 0.6752, 0.8426, 0.0012], ["Ga", 0.5096, 0.0034, 0.9997], ["Ga", 0.6738, 0.3348, 0.9985], ["Ga", 0.8343, 0.6644, 0.0031], ["Ga", 0.8451, 0.1781, 0.0011], ["N", 0.1815, 0.6725, 0.015], ["N", 0.337, 0.9977, 0.0134], ["N", 0.1681, 0.1645, 0.0131], ["N", 0.3389, 0.4997, 0.0146], ["N", 0.5098, 0.8409, 0.0156], ["N", 0.5041, 0.3321, 0.0131], ["N", 0.6683, 0.6691, 0.0144], ["N", 0.8424, 0.0083, 0.0149], ["N", 0.6727, 0.1706, 0.0144], ["N", 0.8424, 0.4995, 0.0138], ["N", 0.0015, 0.8313, 0.0161], ["N", 0.0119, 0.3387, 0.0156], ["Ga", 0.1689, 0.6674, 0.0581], ["Ga", 0.3343, 0.9998, 0.0574], ["Ga", 0.1667, 0.1668, 0.0572], ["Ga", 0.3337, 0.4996, 0.0576], ["Ga", 0.5009, 0.8344, 0.0582], ["Ga", 0.5007, 0.3333, 0.0571], ["Ga", 0.6658, 0.6668, 0.0579], ["Ga", 0.8346, 0.0014, 0.058], ["Ga", 0.6671, 0.1672, 0.0576], ["Ga", 0.8343, 0.4988, 0.0576], ["Ga", 0.0003, 0.8336, 0.0588], ["Ga", 0.0018, 0.3339, 0.0582], ["N", 0.0, 0.5, 0.0721], ["N", 0.1667, 0.8333, 0.0721], ["N", 0.0, 0.0, 0.0721], ["N", 0.1667, 0.3333, 0.0721], ["N", 0.3333, 0.6667, 0.0721], ["N", 0.3333, 0.1667, 0.0721], ["N", 0.5, 0.5, 0.0721], ["N", 0.6667, 0.8333, 0.0721], ["N", 0.5, 0.0, 0.0721], ["N", 0.6667, 0.3333, 0.0721], ["N", 0.8333, 0.6667, 0.0721], ["N", 0.8333, 0.1667, 0.0721], ["Ga", 0.0, 0.5, 0.1156], ["Ga", 0.1667, 0.8333, 0.1156], ["Ga", 0.0, 0.0, 0.1156], ["Ga", 0.1667, 0.3333, 0.1156], ["Ga", 0.3333, 0.6667, 0.1156], ["Ga", 0.3333, 0.1667, 0.1156], ["Ga", 0.5, 0.5, 0.1156], ["Ga", 0.6667, 0.8333, 0.1156], ["Ga", 0.5, 0.0, 0.1156], ["Ga", 0.6667, 0.3333, 0.1156], ["Ga", 0.8333, 0.6667, 0.1156], ["Ga", 0.8333, 0.1667, 0.1156], ["N", 0.1667, 0.6667, 0.1299], ["N", 0.3333, 1.0, 0.1299], ["N", 0.1667, 0.1667, 0.1299], ["N", 0.3333, 0.5, 0.1299], ["N", 0.5, 0.8333, 0.1299], ["N", 0.5, 0.3333, 0.1299], ["N", 0.6667, 0.6667, 0.1299], ["N", 0.8333, 1.0, 0.1299], ["N", 0.6667, 0.1667, 0.1299], ["N", 0.8333, 0.5, 0.1299], ["N", 0.0, 0.8333, 0.1299], ["N", 1.0, 0.3333, 0.1299], ["Ga", 0.1667, 0.6667, 0.1735], ["Ga", 0.3333, 1.0, 0.1735], ["Ga", 0.1667, 0.1667, 0.1735], ["Ga", 0.3333, 0.5, 0.1735], ["Ga", 0.5, 0.8333, 0.1735], ["Ga", 0.5, 0.3333, 0.1735], ["Ga", 0.6667, 0.6667, 0.1735], ["Ga", 0.8333, 1.0, 0.1735], ["Ga", 0.6667, 0.1667, 0.1735], ["Ga", 0.8333, 0.5, 0.1735], ["Ga", 0.0, 0.8333, 0.1735], ["Ga", 1.0, 0.3333, 0.1735], ["N", 0.0, 0.5, 0.1877], ["N", 0.1667, 0.8333, 0.1877], ["N", 0.0, 0.0, 0.1877], ["N", 0.1667, 0.3333, 0.1877], ["N", 0.3333, 0.6667, 0.1877], ["N", 0.3333, 0.1667, 0.1877], ["N", 0.5, 0.5, 0.1877], ["N", 0.6667, 0.8333, 0.1877], ["N", 0.5, 0.0, 0.1877], ["N", 0.6667, 0.3333, 0.1877], ["N", 0.8333, 0.6667, 0.1877], ["N", 0.8333, 0.1667, 0.1877], ["Ga", 0.0, 0.5, 0.2313], ["Ga", 0.1667, 0.8333, 0.2313], ["Ga", 0.0, 0.0, 0.2313], ["Ga", 0.1667, 0.3333, 0.2313], ["Ga", 0.3333, 0.6667, 0.2313], ["Ga", 0.3333, 0.1667, 0.2313], ["Ga", 0.5, 0.5, 0.2313], ["Ga", 0.6667, 0.8333, 0.2313], ["Ga", 0.5, 0.0, 0.2313], ["Ga", 0.6667, 0.3333, 0.2313], ["Ga", 0.8333, 0.6667, 0.2313], ["Ga", 0.8333, 0.1667, 0.2313], ["N", 0.1667, 0.6667, 0.2455], ["N", 0.3333, 1.0, 0.2455], ["N", 0.1667, 0.1667, 0.2455], ["N", 0.3333, 0.5, 0.2455], ["N", 0.5, 0.8333, 0.2455], ["N", 0.5, 0.3333, 0.2455], ["N", 0.6667, 0.6667, 0.2455], ["N", 0.8333, 1.0, 0.2455], ["N", 0.6667, 0.1667, 0.2455], ["N", 0.8333, 0.5, 0.2455], ["N", 0.0, 0.8333, 0.2455], ["N", 1.0, 0.3333, 0.2455], ["H", 0.3333, 1.0, 0.2682], ["H", 0.1667, 0.1667, 0.2682], ["H", 0.3333, 0.5, 0.2682], ["H", 0.5, 0.8333, 0.2682], ["H", 0.6667, 0.6667, 0.2682], ["H", 0.6667, 0.1667, 0.2682], ["H", 0.8333, 0.5, 0.2682], ["H", 0.0, 0.8333, 0.2682], ["H", 1.0, 0.3333, 0.2682], ["Tm", 0.1308, 0.1478, 0.9347], ["Tm", 0.7464, 0.115, 0.8126], ["O", 0.6324, 0.3174, 0.6649], ["O", 0.962, 0.9739, 0.665], ["Tm", 0.713, 0.0492, 0.9355], ["O", 0.3115, 0.4809, 0.7363], ["O", 0.0503, 0.9898, 0.7936], ["O", 0.8448, 0.7787, 0.8472], ["Tm", 0.8814, 0.4026, 0.9358], ["Tm", 0.1249, 0.0068, 0.6945], ["Tm", 0.3898, 0.4112, 0.8715], ["O", 0.4052, 0.6766, 0.9615], ["Tm", 0.5799, 0.7838, 0.7503], ["Ta", 0.9748, 0.2723, 0.8761], ["Tm", 0.2253, 0.0657, 0.7635], ["O", 0.7819, 0.2352, 0.9016], ["O", 0.9743, 0.6734, 0.7868], ["O", 0.583, 0.1315, 0.8347], ["Tm", 0.7862, 0.813, 0.6897], ["O", 0.4364, 0.0963, 0.8993], ["O", 0.1758, 0.3397, 0.6657], ["O", 0.5205, 0.0103, 0.9582], ["O", 0.0626, 0.4479, 0.9006], ["O", 0.9583, 0.1264, 0.9053], ["Tm", 0.9929, 0.3273, 0.6825], ["O", 0.4264, 0.596, 0.9004], ["O", 0.5666, 0.8208, 0.8388], ["O", 0.1346, 0.8126, 0.9606], ["O", 0.1442, 0.8258, 0.6678], ["O", 0.8347, 0.6687, 0.9622], ["O", 0.5888, 0.4321, 0.8941], ["O", 0.7475, 0.2954, 0.7899], ["Tm", 0.1734, 0.6925, 0.768], ["O", 0.324, 0.6508, 0.6672], ["O", 0.2943, 0.7654, 0.9114], ["O", 0.1474, 0.67, 0.7223], ["O", 0.985, 0.498, 0.6654], ["O", 0.7089, 0.4283, 0.8423], ["O", 0.6973, 0.8754, 0.9611], ["Tm", 0.1196, 0.3496, 0.7599], ["O", 0.7569, 0.942, 0.7217], ["Tm", 0.9083, 0.4782, 0.8136], ["Tm", 0.2393, 0.536, 0.9356], ["Tm", 0.4596, 0.7945, 0.8823], ["O", 0.8085, 0.5049, 0.7234], ["O", 0.9551, 0.6313, 0.9106], ["O", 0.4503, 0.3404, 0.711], ["Tm", 0.7955, 0.6028, 0.8729], ["O", 0.6272, 0.6366, 0.7231], ["O", 0.1901, 0.3391, 0.9577], ["Tm", 0.6289, 0.2484, 0.8727], ["Tm", 0.9026, 0.0064, 0.7585], ["O", 0.0988, 0.114, 0.7332], ["O", 0.4742, 0.993, 0.6661], ["Tm", 0.4424, 0.3996, 0.7549], ["O", 0.9532, 0.3035, 0.7283], ["O", 0.9806, 0.6357, 0.8479], ["O", 0.7556, 0.8053, 0.7746], ["Tm", 0.3266, 0.9509, 0.9366], ["Tm", 0.8024, 0.6568, 0.7579], ["Ta", 0.2642, 0.0646, 0.8741], ["Tm", 0.7834, 0.3211, 0.7436], ["O", 0.6175, 0.1575, 0.7216], ["O", 0.8935, 0.3319, 0.8471], ["O", 0.2511, 0.2773, 0.7841], ["O", 0.0796, 0.4863, 0.7868], ["O", 0.5189, 0.5258, 0.662], ["O", 0.8181, 0.1645, 0.6641], ["Tm", 0.1272, 0.6618, 0.8796], ["O", 0.8597, 0.2183, 0.961], ["O", 0.2695, 0.9054, 0.7811], ["O", 0.0922, 0.0312, 0.8557], ["O", 0.8186, 0.6551, 0.6655], ["O", 0.4475, 0.1975, 0.7684], ["O", 0.6494, 0.8525, 0.664], ["Tm", 0.3542, 0.4915, 0.6895], ["O", 0.8189, 0.7708, 0.9098], ["O", 0.9938, 0.9601, 0.9593], ["O", 0.2903, 0.1356, 0.664], ["O", 0.6328, 0.478, 0.7789], ["Tm", 0.4585, 0.1638, 0.6912], ["O", 0.3227, 0.1432, 0.9582], ["Tm", 0.8498, 0.9323, 0.8756], ["O", 0.2868, 0.6564, 0.8491], ["Tm", 0.5588, 0.2964, 0.8088], ["O", 0.5184, 0.4966, 0.9581], ["O", 0.6566, 0.8898, 0.9013], ["O", 0.6809, 0.3437, 0.9568], ["Tm", 0.6048, 0.6943, 0.9348], ["O", 0.9495, 0.8125, 0.7199], ["Tm", 0.6463, 0.4846, 0.6907], ["Tm", 0.3104, 0.8083, 0.6922], ["O", 0.4723, 0.8652, 0.7238], ["O", 0.4414, 0.5173, 0.8284], ["Tm", 0.4728, 0.0121, 0.7569], ["O", 0.6407, 0.9901, 0.7752], ["O", 0.2995, 0.0014, 0.7204], ["O", 0.0634, 0.518, 0.9613], ["O", 0.294, 0.237, 0.9022], ["Ta", 0.9721, 0.7908, 0.9362], ["Tm", 0.0384, 0.834, 0.8244], ["Tm", 0.9821, 0.6523, 0.6947], ["O", 0.8865, 0.1024, 0.8477], ["Ta", 0.4183, 0.6687, 0.8211], ["O", 0.1383, 0.9535, 0.9114], ["Tm", 0.096, 0.1739, 0.82], ["Tm", 0.6554, 0.0148, 0.692], ["O", 0.3835, 0.2191, 0.8479], ["Tm", 0.4967, 0.321, 0.9351], ["O", 0.1532, 0.3234, 0.8597], ["O", 0.3895, 0.7031, 0.7817], ["O", 0.9512, 0.178, 0.7883], ["O", 0.2272, 0.8906, 0.8584]]}, "definitions": "The barrier for holes is the channel's valence edge less the insulator's, and that for electrons is the insulator's conduction edge less the channel's. By our own rule, the glass's valence edge passes over one filled level for every 20 anions, which in oxides usually puts it 0.2 to 0.7 eV under the highest, and with nitrogen can put it further. Its conduction edge passes over up to as many empty levels that are spread over fewer than ten atoms.", "run_times": ["r²SCAN and HSE06 on the channel's crystal in our DFT code (4 atoms): 11 s on 16 vCPUs (Intel Xeon).", "melt, quench and vibrations of the glass with PET-MAD, 6 runs (99 atoms): 2,076 to 2,192 s each on 4 vCPUs (AMD EPYC).", "r²SCAN relaxation of the glass in our DFT code, 6 runs (99 atoms): 139 to 626 s each on 16 vCPUs (Intel Xeon).", "levels of the glass in our DFT code, once with HSE06 and twice with dielectric-dependent PBE0, 6 runs (99 atoms): 319 to 425 s each on 16 vCPUs (Intel Xeon).", "melt and quench of the insulator on the channel with PET-MAD, 10 runs (281 atoms): 775 to 2,144 s each on 16 vCPUs (AMD EPYC, Intel Xeon).", "r²SCAN relaxation of the stack in our DFT code, 10 runs (371 atoms): 350 to 1,173 s each on 16 vCPUs (AMD EPYC, Intel Xeon)."]}